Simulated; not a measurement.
{"formula": "Cu2U3Se7", "space_group": "P6_3", "property": "Bader charges", "method": {"name": "r²SCAN, with Bader's analysis of the density", "program": "our DFT code", "known_error": "In our tests on over 100 crystals, our DFT code's and VASP's mean charges of an element differed by 0.01 e in the median, and by about 0.3 e at most, in perchlorates, where our DFT code's match a calculation with all the electrons."}, "notes": ["Sites are numbered by element in the order of the structure's list, and are given only where an element's atoms differ by 0.05 e or more.", "A Bader charge is not an oxidation state: in a salt it's usually smaller, and in an alloy it also counts how the atoms share the space.", "Our own script averages the atoms' charges, and gives any maximum of the density on a bond between two like atoms of a non-metal or metalloid to those atoms.", "The values leave out spin–orbit coupling.", "The remaining notes are on the crystal's structure and ground state.", "A partly filled 5f shell has several states in r²SCAN, and a calculation can end in one that is up to 0.1 eV per atom above the lowest, with another gap and another ranking of the magnetic orders.", "The ground state's moments on uranium are the spins alone, without the orbital moments that spin–orbit coupling brings. The real moments on uranium, and their order, may be quite different, or they may vanish.", "r²SCAN puts the filled 5f levels of uranium too high and the empty ones too low, so the real gap may be much wider than r²SCAN's.", "The ground state's band edges weren't searched for again with spin–orbit coupling, so its gap with that may be too wide. The ground state's two gaps alone don't show whether spin–orbit coupling has inverted the bands.", "r²SCAN can choose the wrong magnetic order, or give one to a crystal that really has none."], "values": {"mean_charges_e": {"Cu": 0.35, "U": 1.96, "Se": -0.94}, "charges_of_unlike_sites_e": {"Cu1": 0.3, "Cu2": 0.4, "Se1": -0.96, "Se2": -0.89, "Se3": -0.98}, "mean_basin_volumes_Å3": {"Cu": 13.5, "U": 20.5, "Se": 26.2}}, "structure": {"cell": {"a": 10.204, "c": 6.027}, "sites": [["Cu", "2a", 0, 0, 0], ["Cu", "2b", "1/3", "2/3", 0.1625], ["U", "6c", 0.1528, 0.3792, 0.5385], ["Se", "2b", "1/3", "2/3", 0.7636], ["Se", "6c", 0.0816, 0.5663, 0.2912], ["Se", "6c", 0.1094, 0.2609, 0.0167]], "relaxed_in": "r²SCAN", "starting_structure": "a calculated one from the Materials Project"}, "ground_state": {"method": "r²SCAN", "program": "our DFT code", "energy_above_hull_meV_per_atom": 0, "magnetic_order": "ferromagnetic"}, "run_times": {"this_property": ["Our DFT code, r²SCAN single point with Bader charges (24 atoms, 96 k-points, spin-polarised): 5.2 min on 16 vCPUs (Intel Xeon)."]}}